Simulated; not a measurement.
{"series": "Ions by the loss of CO from Ru(dmbd)(CO)ₙ, in the gas", "what_changes": "the number of CO ligands, n", "about": "These values are gathered from the members' own records, and the series may have further members that aren't given here. A pair of members is compared in the methods that have both. The methods disagree on it if two put it in opposite orders, each by more than any stated margin, and it's otherwise too close to tell if one is within that margin. Signs are counted likewise. A percentage is null where the mean size is within the margin. Agreement between methods doesn't show that they're right.", "quantities": [{"quantity": "the threshold at 0 K of dissociative ionisation, in eV", "methods_and_checks": ["A threshold is the least energy that an electron has to bring for the parts at rest, with no barrier or resonance calculated, and a negative one means that the step gives out energy. Single points in PySCF, in a triple-zeta basis with diffuse functions (quadruple zeta for CCSD(T)), on ωB97X-D3(BJ) structures, with a shared spin–orbit shift and, unless the value is vertical, zero-point energy. A member may never have been made. Each ion has the lowest form that any start reached. Other isomers weren't searched for, and may lie lower. The check that follows covers only the members that are marked as within it. On 16 measured thresholds of dissociative ionisation (of halomethanes, three hydrides and three carbonyls), ωB97M-V is off by a mean of 0.25 eV (2.1%), which passes the limit of 3% that was set beforehand, as do its trends."], "members": [{"member": "e⁻ + Ru(dmbd)(CO) → Ru(dmbd)⁺ + CO + 2 e⁻", "note": "ωB97M-V lies 0.33 eV outside the other functionals' range for this value, so the main value is unsure. In smaller compounds of transition metals where it did so, CCSD(T) usually lay towards the others.", "ωB97M-V": 8.09, "PBE0-D3(BJ)": 8.42, "r²SCAN-D4": 8.63, "B2GP-PLYP-D3(BJ)": 8.6}, {"member": "e⁻ + Ru(dmbd)(CO)2 → Ru(dmbd)(CO)⁺ + CO + 2 e⁻", "note": "ωB97M-V lies 0.32 eV outside the other functionals' range for this value, so the main value is unsure. In smaller compounds of transition metals where it did so, CCSD(T) usually lay towards the others.", "ωB97M-V": 8.37, "PBE0-D3(BJ)": 8.7, "r²SCAN-D4": 8.94, "B2GP-PLYP-D3(BJ)": 8.97}, {"member": "e⁻ + Ru(dmbd)(CO)3 → Ru(dmbd)(CO)2⁺ + CO + 2 e⁻", "note": "ωB97M-V lies 0.35 eV outside the other functionals' range for this value, so the main value is unsure. In smaller compounds of transition metals where it did so, CCSD(T) usually lay towards the others.", "ωB97M-V": 8.37, "PBE0-D3(BJ)": 8.72, "r²SCAN-D4": 8.88, "B2GP-PLYP-D3(BJ)": 9.06}], "agreement": {"margin": 0.05, "all methods": {"on_each_member's_sign": {"agree": 3, "disagree": 0}, "on_each_pair's_order": {"agree": 2, "disagree": 1}}, "PBE0-D3(BJ) against ωB97M-V": {"on_each_member's_sign": {"agree": 3, "disagree": 0}, "on_each_pair's_order": {"agree": 2, "disagree": 0, "too_close_to_tell": 1}, "mean_difference": 0.337, "mean_absolute_difference_as_percent_of_the_mean_size": 4.1, "mean_absolute_difference_in_changes_between_members_as_percent_of_their_mean_size": 7.1}, "r²SCAN-D4 against ωB97M-V": {"on_each_member's_sign": {"agree": 3, "disagree": 0}, "on_each_pair's_order": {"agree": 2, "disagree": 0, "too_close_to_tell": 1}, "mean_difference": 0.54, "mean_absolute_difference_as_percent_of_the_mean_size": 6.5, "mean_absolute_difference_in_changes_between_members_as_percent_of_their_mean_size": 21.4}, "B2GP-PLYP-D3(BJ) against ωB97M-V": {"on_each_member's_sign": {"agree": 3, "disagree": 0}, "on_each_pair's_order": {"agree": 2, "disagree": 0, "too_close_to_tell": 1}, "mean_difference": 0.6, "mean_absolute_difference_as_percent_of_the_mean_size": 7.2, "mean_absolute_difference_in_changes_between_members_as_percent_of_their_mean_size": 64.3}}}, {"quantity": "the threshold at 0 K of dissociative attachment, with the electron on what remains, in eV", "methods_and_checks": ["A threshold is the least energy that an electron has to bring for the parts at rest, with no barrier or resonance calculated, and a negative one means that the step gives out energy. Single points in PySCF, in a triple-zeta basis with diffuse functions (quadruple zeta for CCSD(T)), on ωB97X-D3(BJ) structures, with a shared spin–orbit shift and, unless the value is vertical, zero-point energy. A member may never have been made. Each ion has the lowest form that any start reached. Other isomers weren't searched for, and may lie lower. Thresholds of attachment aren't checked against measurements."], "members": [{"member": "e⁻ + Ru(dmbd)(CO) → Ru(dmbd)⁻ + CO", "ωB97M-V": 1.82, "PBE0-D3(BJ)": 2.06, "r²SCAN-D4": 2.17, "B2GP-PLYP-D3(BJ)": 2.1}, {"member": "e⁻ + Ru(dmbd)(CO)2 → Ru(dmbd)(CO)⁻ + CO", "ωB97M-V": 1.05, "PBE0-D3(BJ)": 1.22, "r²SCAN-D4": 1.32, "B2GP-PLYP-D3(BJ)": 1.25}, {"member": "e⁻ + Ru(dmbd)(CO)3 → Ru(dmbd)(CO)2⁻ + CO", "ωB97M-V": 0.51, "PBE0-D3(BJ)": 0.61, "r²SCAN-D4": 0.54, "B2GP-PLYP-D3(BJ)": 0.62}], "agreement": {"margin": 0.05, "all methods": {"on_each_member's_sign": {"agree": 3, "disagree": 0}, "on_each_pair's_order": {"agree": 3, "disagree": 0}}, "PBE0-D3(BJ) against ωB97M-V": {"on_each_member's_sign": {"agree": 3, "disagree": 0}, "on_each_pair's_order": {"agree": 3, "disagree": 0}, "mean_difference": 0.17, "mean_absolute_difference_as_percent_of_the_mean_size": 15.1, "mean_absolute_difference_in_changes_between_members_as_percent_of_their_mean_size": 10.7}, "r²SCAN-D4 against ωB97M-V": {"on_each_member's_sign": {"agree": 3, "disagree": 0}, "on_each_pair's_order": {"agree": 3, "disagree": 0}, "mean_difference": 0.217, "mean_absolute_difference_as_percent_of_the_mean_size": 19.2, "mean_absolute_difference_in_changes_between_members_as_percent_of_their_mean_size": 24.4}, "B2GP-PLYP-D3(BJ) against ωB97M-V": {"on_each_member's_sign": {"agree": 3, "disagree": 0}, "on_each_pair's_order": {"agree": 3, "disagree": 0}, "mean_difference": 0.197, "mean_absolute_difference_as_percent_of_the_mean_size": 17.5, "mean_absolute_difference_in_changes_between_members_as_percent_of_their_mean_size": 13.0}}}]}